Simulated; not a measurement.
{"formula": "KLaSiS4", "space_group": "P2_1/m", "property": "phonon spectrum", "method": {"name": "harmonic phonons by finite displacements in r²SCAN+rVV10", "program": "Our DFT code for the forces and phonopy 4.13 for the interpolation, with our own scripts for the force constants and sums", "known_error": "In our tests of r²SCAN, 11 of 136 crystals with a measured structure had an imaginary mode, and in 7 crystals whose lowest mode was at 20i to 73i cm⁻¹, VASP's lay within 9 cm⁻¹ of it."}, "notes": ["The force constants are from frozen waves at 8 distinct wavevectors, on a superlattice that is at least 13 Å across.", "The LO–TO splitting is from Born charges and ε∞ found by perturbation theory in our DFT code with r²SCAN.", "The optical frequencies at Γ are without the shift of the longitudinal modes.", "The zone's boundary is listed only where a wave doubles the cell.", "The dispersion's lines are in the reciprocal axes of the conventional cell, and run from Γ up to the wave that doubles the primitive cell. A point with * is interpolated, which is least sure for the lowest branches, and can make a real mode imaginary. At ζ = 0 the longitudinal modes have their shift for that direction.", "A negative frequency is an imaginary one.", "Wavevectors q are in the reciprocal axes of the conventional cell.", "The remaining notes are on the crystal's structure and ground state.", "The gap in r²SCAN+rVV10 is typically 20 to 30% too narrow, by our tests."], "caution": "Some of these results are doubtful; see the notes after them.", "values": {"has_imaginary_modes": true, "most_imaginary_frequency_cm-1": -35, "most_imaginary_at": "Γ", "highest_frequency_cm-1": 596, "optical_frequencies_at_gamma_cm-1": [-35, 61, 75, 82, 84, 84, 88, 93, 112, 117, 119, 129, 134, 143, 154, 155, 161, 161, 162, 179, 184, 191, 210, 225, 229, 237, 252, 269, 271, 291, 295, 405, 407, 517, 518, 519, 527, 565, 566], "highest_longitudinal_frequency_at_gamma_cm-1": 596, "frequencies_at_zone_boundary_cm-1": {"q = (0, 0, 1/2)": [-34, 28, 33, 51, 63, 70, 71, 86, 90, 91, 95, 109, 117, 123, 123, 130, 149, 155, 156, 160, 169, 170, 177, 186, 195, 208, 225, 229, 238, 253, 270, 273, 291, 299, 405, 407, 517, 518, 519, 538, 568, 569], "q = (1/2, 0, 0)": [-20, -14, 57, 59, 69, 73, 78, 84, 87, 95, 99, 103, 115, 118, 125, 127, 146, 151, 151, 152, 168, 168, 179, 195, 201, 209, 225, 228, 240, 253, 268, 280, 293, 306, 405, 408, 518, 518, 522, 527, 578, 583], "q = (1/2, 0, 1/2)": [-16, -10, 39, 42, 62, 74, 86, 90, 91, 92, 103, 105, 112, 121, 125, 127, 149, 150, 154, 155, 162, 167, 182, 198, 198, 206, 225, 227, 242, 248, 272, 279, 291, 304, 405, 407, 515, 518, 521, 527, 566, 596], "q = (0, 1/2, 0)": [46, 46, 56, 56, 73, 73, 82, 82, 94, 94, 110, 110, 120, 120, 125, 125, 143, 143, 157, 157, 178, 178, 198, 198, 215, 215, 230, 230, 254, 254, 264, 264, 280, 280, 400, 400, 515, 515, 541, 541, 559, 559], "q = (0, 1/2, 1/2)": [48, 48, 60, 60, 74, 74, 84, 84, 96, 96, 104, 104, 120, 120, 128, 128, 140, 140, 157, 157, 177, 177, 196, 196, 218, 218, 231, 231, 252, 252, 264, 264, 279, 279, 400, 400, 514, 514, 539, 539, 561, 561], "q = (1/2, 1/2, 0)": [54, 54, 66, 66, 69, 69, 84, 84, 89, 89, 109, 109, 118, 118, 122, 122, 145, 145, 156, 156, 185, 185, 198, 198, 214, 214, 236, 236, 238, 238, 270, 270, 285, 285, 400, 400, 516, 516, 535, 535, 568, 568], "q = (1/2, 1/2, 1/2)": [60, 60, 66, 66, 73, 73, 78, 78, 90, 90, 108, 108, 117, 117, 122, 122, 146, 146, 156, 156, 185, 185, 198, 198, 214, 214, 236, 236, 238, 238, 270, 270, 285, 285, 400, 400, 516, 516, 534, 534, 569, 569]}, "dispersion_cm-1": {"(ζ, 0, 0)": {"ζ = 0": [-35, 0, 0, 0, 61, 75, 82, 84, 85, 88, 93, 112, 117, 119, 129, 134, 143, 155, 159, 161, 162, 177, 184, 191, 201, 210, 225, 229, 237, 258, 271, 274, 291, 308, 405, 408, 517, 518, 519, 532, 565, 587], "ζ = 1/4*": [-31, 13, 33, 47, 62, 78, 81, 84, 85, 88, 97, 109, 117, 120, 127, 132, 140, 153, 155, 159, 165, 175, 178, 193, 201, 210, 225, 228, 240, 254, 269, 279, 291, 307, 405, 408, 517, 518, 520, 529, 571, 586], "ζ = 1/2": [-20, -14, 57, 59, 69, 73, 78, 84, 87, 95, 99, 103, 115, 118, 125, 127, 146, 151, 151, 152, 168, 168, 179, 195, 201, 209, 225, 228, 240, 253, 268, 280, 293, 306, 405, 408, 518, 518, 522, 527, 578, 583]}, "(0, ζ, 0)": {"ζ = 0": [0, 0, 0, 52, 61, 75, 84, 84, 88, 88, 93, 112, 118, 119, 129, 134, 143, 154, 155, 161, 162, 177, 179, 184, 196, 210, 229, 237, 241, 252, 269, 271, 291, 295, 405, 407, 518, 519, 527, 542, 565, 566], "ζ = 1/4*": [21, 28, 48, 66, 66, 74, 80, 83, 86, 93, 99, 111, 118, 121, 128, 132, 142, 150, 158, 159, 173, 179, 180, 190, 204, 214, 231, 233, 248, 254, 267, 268, 286, 288, 403, 403, 517, 517, 533, 542, 562, 563], "ζ = 1/2": [46, 46, 56, 56, 73, 73, 82, 82, 94, 94, 110, 110, 120, 120, 125, 125, 143, 143, 157, 157, 178, 178, 198, 198, 215, 215, 230, 230, 254, 254, 264, 264, 280, 280, 400, 400, 515, 515, 541, 541, 559, 559]}, "(0, 0, ζ)": {"ζ = 0": [-35, 0, 0, 0, 61, 75, 82, 84, 84, 88, 93, 112, 117, 119, 129, 143, 144, 155, 157, 161, 162, 176, 182, 184, 191, 210, 225, 229, 237, 254, 271, 273, 291, 300, 405, 407, 517, 518, 519, 538, 565, 573], "ζ = 1/4*": [-34, 18, 22, 35, 62, 74, 76, 81, 89, 92, 93, 111, 117, 120, 129, 133, 149, 155, 156, 161, 164, 175, 179, 185, 193, 209, 225, 229, 238, 253, 270, 273, 291, 300, 405, 407, 517, 519, 519, 538, 566, 571], "ζ = 1/2": [-34, 28, 33, 51, 63, 70, 71, 86, 90, 91, 95, 109, 117, 123, 123, 130, 149, 155, 156, 160, 169, 170, 177, 186, 195, 208, 225, 229, 238, 253, 270, 273, 291, 299, 405, 407, 517, 518, 519, 538, 568, 569]}}, "density_of_states": {"bin_width_cm-1": 40, "percent_of_modes": [3, 12, 17, 14, 12, 10, 8, 5, 0, 0, 4, 0, 5, 5, 5], "percent_imaginary": 0.6}, "mean_frequency_cm-1": null, "zero_point_energy_meV_per_atom": null, "vibrational_entropy_J_per_K_mol_atoms": null, "isochoric_heat_capacity_J_per_K_mol_atoms": null}, "structure": {"cell": {"a": 6.564, "b": 6.571, "c": 8.604, "beta": 107.51}, "sites": [["K", "2e", 0.2218, 0.25, 0.4326], ["La", "2e", 0.267, 0.25, 0.9476], ["Si", "2e", 0.7103, 0.25, 0.8092], ["S", "2e", 0.8898, 0.25, 0.0619], ["S", "2e", 0.906, 0.25, 0.6564], ["S", "4f", 0.5002, 0.0024, 0.2317]], "relaxed_in": "r²SCAN+rVV10", "starting_structure": "a calculated one from the Materials Project"}, "ground_state": {"method": "r²SCAN+rVV10", "program": "our DFT code", "energy_above_hull_meV_per_atom": 0, "magnetic_order": "none"}, "notes_on_the_results": {"notes": ["There are imaginary modes at 4 of the 8 wavevectors that were calculated. The lowest calculated mode is 35i cm⁻¹ at Γ. It has 71% of its kinetic energy on S and 26% on La, and moves the atoms mostly along b. S moves furthest. So the crystal would distort at 0 K, unless zero-point motion prevents it. Heat can make such a structure stable, which harmonic phonons can't show.", "The sums over the modes don't count as values, since they need every mode to be real. With every imaginary mode, which is 0.6% of all, taken as a real one of the same size, the sums over the zone give a mean frequency of 220 cm⁻¹, a zero-point energy of 40.9 meV per atom, and at 298 K an entropy of 31.6 and a heat capacity of 22.1 J/(K·mol of atoms). The lowest gap in the spectrum runs from 218 to 225 cm⁻¹."]}, "run_times": {"this_property": ["Our DFT code, r²SCAN+rVV10 single point (14 atoms, 48 k-points): 19 s on 4 vCPUs (AMD EPYC).", "Our DFT code, r²SCAN+rVV10 single point, 109 runs: from 6 s (14 atoms, 48 k-points) to 24 s (28 atoms, 24 k-points) on 16 vCPUs (AMD EPYC), summing to 28 min.", "Our DFT code, r²SCAN DFPT permittivity and Born charges with their ground state (14 atoms, 24 k-points, further k-points of its own for the field's response): 20 s on 16 vCPUs (AMD EPYC).", "phonopy, phonon spectrum and thermal properties from given force constants (14 atoms): 4 s on 4 vCPUs (AMD EPYC).", "phonopy, phonon density of states from given force constants (14 atoms): 2 s on 4 vCPUs (AMD EPYC).", "phonopy, phonon dispersion from given force constants (14 atoms): 1 s on 4 vCPUs (AMD EPYC).", "Together these used 7.7 vCPU-hours."]}}